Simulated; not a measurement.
{"formula": "PdCu", "space_group": "Pm-3m", "property": "vacancy", "of": {"defect": "Pd vacancy", "charge": 0}, "method": {"name": "r²SCAN supercell, relaxed in a fixed cell", "program": "dft", "known_error": "In 25 pure metals the vacancy's energy was 0.3 eV from the measured one on average and up to 1.1 eV off; no alloy or metallic compound was checked, and of magnetic compounds only two oxides, whose O vacancies were 0.3 and 0.9 eV too high."}, "notes": ["It is in a supercell of 64 atoms that repeats every 10.3 Å.", "In the compound the chemical potential of Pd is at most its element's, and wherever it is lower, the vacancy costs less by as much."], "caution": "The crystal's structure or ground state is in some doubt; see the notes after the results.", "values": {"formation_energy_with_its_atom_put_in_its_element_eV": 1.35, "the_same_with_no_atom_moved_eV": 1.58, "element_as": "fcc Pd (space group Fm-3m, ferromagnetic in r²SCAN, unlike the real metal; the moments lower it by about 10 meV per atom)", "change_of_net_moment_muB": 0.0}, "structure": {"cell": {"a": 2.98}, "sites": [["Pd", "1a", 0, 0, 0], ["Cu", "1b", 0.5, 0.5, 0.5]], "relaxed_in": "r²SCAN", "starting_structure": "a measured one from the Crystallography Open Database"}, "ground_state": {"method": "r²SCAN", "program": "dft", "energy_above_hull_meV_per_atom": 0, "magnetic_order": "none"}, "notes_on_the_results": {"notes": ["Relaxing moves the nearest atoms: 8 Cu by 0.19 Å inwards on average; 6 Pd by 0.07 Å outwards on average.", "A learned potential (PET-OMat) gave DFT its first guess, and found no other low minimum by pushing the atoms around this vacancy.", "The remaining notes are on the crystal's structure and ground state.", "Learned potentials relaxed some other structures of this formula and put them higher, and DFT didn't calculate them, so one may still be lower."]}, "run_times": {"this_property": ["The learned potential PET-OMat, relaxations of a supercell with a vacancy (63 atoms, 1 defect position): 24 s on 16 vCPUs (Intel Xeon).", "r²SCAN relaxation in a fixed cell, 2 runs (3×3×3 k-mesh): 63 s (63 atoms, 3 steps) and 2.0 min (64 atoms, 4 steps) on 16 vCPUs (AMD EPYC).", "r²SCAN single point, 3 runs (63 atoms): from 1.8 min (3×3×3 k-mesh, spin-polarised) to 2.5 min (6×6×6 k-mesh) on 16 vCPUs (AMD EPYC), summing to 6.1 min.", "r²SCAN single point, 3 runs: from 2 s (2 atoms, 864 k-points) to 77 s (63 atoms, 3×3×3 k-mesh) on 4 vCPUs (AMD EPYC), summing to 83 s.", "Together these used 2.6 vCPU-hours.", "Its runs, timed or not, include those on the perfect crystal, but not any shared ones behind its element's energy."]}}